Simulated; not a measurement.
{"conductor": "TaC (rock salt)", "boundary": "Σ13 (320)[001] symmetric tilt boundary", "disorientation_deg": 22.6, "series": ["The resistance of grain boundaries in TaC (rock salt): symmetric tilt about [001]", "The resistance of the Σ13 (320)[001] symmetric tilt boundary in cubic conductors"], "method": "Landauer transmission at zero bias between two semi-infinite perfect crystals, from plane-wave PAW DFT in our DFT code, in r²SCAN, PBEsol, LAK (the meta-GGA of Lebeda, Aschebrock and Kümmel) and PBEsol+SOC (with spin–orbit coupling), all on one structure. The junction's potential comes from a slab of 156 atoms, with about 15 Å or more of each crystal, k-points that span 57 Å or more, Fermi–Dirac occupations at 300 K and no search for lower electronic states. Each crystal's potential comes from a bulk run of its own. The plane waves fade out smoothly around 390 eV in r²SCAN, 390 eV in PBEsol, 570 eV in LAK and 390 eV in PBEsol+SOC. The conductance per area, G, is averaged over the electrons' energies at 300 K, with the atoms at rest, and is summed over 350 inequivalent k-points in r²SCAN, which the program refined. With G₁ and G₂ the perfect crystals' ballistic conductances, the specific resistance is 1/G − (1/G₁ + 1/G₂)/2, a formula that takes the arriving electrons' directions to be randomised. 1 fΩ m² is 10⁻¹⁵ Ω m². In r²SCAN, PBEsol, LAK and PBEsol+SOC we left out the program's second self-consistent run, at 300 K and on refined k-points.", "structure_found_by": "The clean boundary is flat, ordered and at 0 K. 1,206 trials on interatomic potentials, ranked by the learned potential PET-MAD, proposed its forms, at the crystal's own composition. r²SCAN relaxed the best in a periodic bicrystal, whose boundaries are about 13 Å apart, and this is the lowest that ended soundly, or the simplest that ties with it. It was then set between two perfect crystals at r²SCAN's lattice, which were held at the offset of that bicrystal's grains, and r²SCAN relaxed the 19 Å between them again, in a slab with about 7 Å or more of each.", "tests": "On 15 ordered grain boundaries in 11 conductors, 25 Å of each crystal in the slab changed the resistance by at most 0.5%. Relaxing a region about 10 Å thicker around each of those boundaries changed its resistance by at most 2%. As a second code, SIESTA with TBtrans repeated 200 of our smaller ordered boundaries in PBEsol, on the same structures and by the same formula. Of those, 95 had a guest, and 183 were drawn at random. It gave no result on 2 more. Our DFT code's whole resistance differed from SIESTA's by a median 1.3%, and by at most 20%.", "lab_check": "We found no usable measurement of the resistance of a boundary or fault in such a compound. On elemental metals' clean boundaries this method missed its lab check, as in earlier studies, since real polycrystals resisted up to several times as much.", "doubts": ["Some of these results are doubtful; see the notes after them."], "results": {"r²SCAN": {"specific_resistance_fOhm_m2": 1.38, "conductance_per_fOhm_m2": 0.4314, "perfect_crystal's_ballistic_conductance_per_fOhm_m2": 1.07, "percent_of_channels_reflected": 59.6, "program's_estimate_of_the_k_sum's_error_in_the_conductance_percent": 0.7}, "PBEsol": {"specific_resistance_fOhm_m2": 1.36, "conductance_per_fOhm_m2": 0.4348, "perfect_crystal's_ballistic_conductance_per_fOhm_m2": 1.06, "percent_of_channels_reflected": 59.1, "program's_estimate_of_the_k_sum's_error_in_the_conductance_percent": 0.7}, "LAK": {"specific_resistance_fOhm_m2": 1.36, "conductance_per_fOhm_m2": 0.4364, "perfect_crystal's_ballistic_conductance_per_fOhm_m2": 1.07, "percent_of_channels_reflected": 59.3, "program's_estimate_of_the_k_sum's_error_in_the_conductance_percent": 0.7}, "PBEsol+SOC": {"specific_resistance_fOhm_m2": 1.37, "conductance_per_fOhm_m2": 0.4317, "perfect_crystal's_ballistic_conductance_per_fOhm_m2": 1.06, "percent_of_channels_reflected": 59.3, "program's_estimate_of_the_k_sum's_error_in_the_conductance_percent": 0.7}}, "range_across_methods_as_percent_of_their_mean": 1.6, "resistivity_that_one_such_boundary_across_a_line_every_10_nm_would_add_uOhm_cm": {"r²SCAN": 13.8, "PBEsol": 13.6, "LAK": 13.6, "PBEsol+SOC": 13.7}, "copper_calculated_likewise": {"boundary": "Σ5 (210)[001] symmetric tilt boundary", "specific_resistance_fOhm_m2": {"r²SCAN": 0.142, "PBEsol": 0.14, "LAK": 0.146}, "this_boundary's_over_that": {"r²SCAN": 9.7, "PBEsol": 9.7, "LAK": 9.3}}, "the_boundary": {"about": "In r²SCAN, for the clean boundary in the periodic bicrystal. A bond joins unlike atoms within 2.79 Å. An atom is disturbed if its neighbours lie, as a root mean square, over a tenth of the shortest bond from their places in either grain.", "lattice_constants_A": [4.462, 4.462, 4.462], "energy_J_m2": 2.138, "excess_volume_A3_per_A2": 0.53, "repeat's_area_A2": 35.9, "the_boundary's_plane_is": "no mirror or glide plane", "disturbed_atoms_per_nm2": 47.4, "net_bonds_missing_per_nm2": 11.1, "shortest_distances_A": {"bicrystal": {"C–C": 2.72, "C–Ta": 2.06, "Ta–Ta": 2.91}, "bulk": {"C–C": 3.16, "C–Ta": 2.23, "Ta–Ta": 3.16}}}, "its_electrons": {"method": "r²SCAN", "percent_reflected_at_0.15_eV_below_the_Fermi_level_at_it_and_0.15_eV_above": [62, 60, 58], "least_and_most_Bader_charge_e": {"between_the_crystals": {"C": [-2.02, -1.79], "Ta": [1.74, 2.05]}, "in_the_lower_crystal": {"C": -2.01, "Ta": 2.01}}}, "structure": {"repeat_in_the_plane_A": [[4.4619, 0.0, 0.0], [2.2309, 8.0438, 0.0]], "lower_crystal": {"fills_the_heights_below_A": 3.221, "vectors_A": [[-4.4619, 0.0, 0.0], [-2.2309, -8.0438, 0.0], [0.0, 3.0938, 0.6188]], "atoms_A": [["Ta", 3.346, 5.699, 6.624], ["C", 5.577, 5.08, 9.718]]}, "atoms_between_A": [["C", 5.577, 6.315, 3.522], ["Ta", 3.346, 6.321, 3.556], ["C", 3.346, 1.364, 4.148], ["Ta", 1.115, 1.349, 4.159], ["C", 3.346, 4.442, 4.757], ["Ta", 5.577, 4.467, 4.766], ["C", 3.346, 7.565, 5.392], ["Ta", 5.577, 7.55, 5.384], ["C", 1.115, 2.602, 6.007], ["Ta", 3.346, 2.596, 6.008], ["Ta", 3.346, 5.701, 6.57], ["C", 5.577, 5.697, 6.625], ["C", 3.346, 0.76, 7.253], ["Ta", 1.115, 0.73, 7.263], ["C", 3.346, 3.816, 7.829], ["Ta", 1.115, 3.842, 7.856], ["Ta", 5.577, 6.952, 8.426], ["C", 3.346, 6.945, 8.491], ["C", 1.115, 1.97, 9.132], ["Ta", 3.346, 1.942, 9.16], ["Ta", 3.346, 5.038, 9.644], ["C", 5.577, 5.064, 9.66], ["C", 3.346, 0.185, 10.445], ["Ta", 1.115, 0.226, 10.625], ["Ta", 1.115, 3.273, 10.968], ["C", 3.346, 3.209, 10.974], ["Ta", 5.577, 6.286, 11.345], ["C", 3.346, 6.325, 11.424], ["Ta", 3.346, 1.569, 12.309], ["C", 1.115, 1.437, 12.481], ["C", 5.577, 4.534, 12.733], ["Ta", 3.346, 4.6, 12.755], ["C", 3.346, 6.155, 14.142], ["Ta", 1.115, 2.881, 14.148], ["Ta", 5.577, 6.106, 14.26], ["C", 3.346, 2.951, 14.361], ["C", 5.577, 7.95, 15.208], ["Ta", 3.346, 7.831, 15.348], ["C", 5.577, 4.773, 15.824], ["Ta", 3.346, 4.749, 15.846], ["Ta", 3.346, 1.725, 16.279], ["C", 1.115, 1.77, 16.327], ["C", 3.346, 6.668, 17.075], ["Ta", 5.577, 6.712, 17.191], ["Ta", 1.115, 3.558, 17.61], ["C", 3.346, 3.557, 17.666], ["C", 3.346, 0.522, 18.271], ["Ta", 1.115, 0.494, 18.336], ["Ta", 3.346, 5.445, 18.898], ["C", 5.577, 5.411, 18.927], ["C", 1.115, 2.352, 19.514], ["Ta", 3.346, 2.323, 19.481], ["C", 3.346, 7.297, 20.148], ["Ta", 5.577, 7.289, 20.171], ["C", 3.346, 4.197, 20.755], ["Ta", 5.577, 4.189, 20.749], ["C", 3.346, 1.114, 21.377], ["Ta", 1.115, 1.107, 21.382], ["C", 5.577, 6.048, 22.006], ["Ta", 3.346, 6.067, 21.982]], "upper_crystal": {"fills_the_heights_above_A": 22.308, "vectors_A": [[4.4619, 0.0, 0.0], [2.2309, 8.0438, 0.0], [0.0, -3.0938, 0.6188]], "atoms_A": [["Ta", 3.346, 2.345, 19.524], ["C", 1.115, 2.964, 22.618]]}}, "notes_on_the_results": {"doubts": ["In the transmission's longer slab r²SCAN leaves a force of 0.39 eV/Å on a relaxed atom."]}, "run_times": ["r²SCAN relaxation between two leads, in our DFT code (104 atoms): 134 s on 32 vCPUs (Intel Xeon).", "r²SCAN transmission in our DFT code (156 atoms): 92 s on one H100.", "PBEsol transmission in our DFT code (156 atoms): 93 s on one H100.", "LAK transmission in our DFT code (156 atoms): 117 s on one H100.", "PBEsol+SOC transmission in our DFT code (156 atoms): 432 s on one H100."]}